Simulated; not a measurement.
{"fragment": "NiCl", "formula": "NiCl", "face": "NiAl(110)", "about": "Part of a network of reactions for the thermal atomic layer deposition of NiAl on itself. The slab was cut from the crystal at rev-vdW-DF2's lattice (a = 2.881 Å), and is 6.2 Å thick, with its lowest 50% of atoms held and Al and Ni outermost. In rev-vdW-DF2 it had the lowest surface energy of 8 endings of 5 low-index faces that aren't polar, each in its smallest cell, at chemical potentials midway between those of the film's equilibria with its two neighbouring solids. In rev-vdW-DF2's tests of this slab with Cl, CO and an adatom, a finer k-mesh than the energies' moved an energy of adsorption by up to 0.02 eV (1.2%), a wider cell (where the site was the same) by 0.01 eV (1.1%), and more held layers by 0.04 eV (2.9%), where the percentages are of those energies' mean size.", "method": "Plane-wave PAW DFT. rev-vdW-DF2 made the structures and vibrations, from starts that learned potentials proposed, and r²SCAN+rVV10, optB88-vdW and RPBE are single points on those structures. optB88-vdW is close kin to rev-vdW-DF2, so their agreement shows little, and RPBE has no dispersion, so it binds large fragments too weakly. A star marks what is adsorbed. Each fragment is alone in its cell on a clean face, where a film that grows is crowded and rough. Energies are electronic, with no zero-point energy unless they say so. The slab is Al32Ni32, with its lowest 32 atoms held, in a cell of 0.94 nm² by 22.5 Å, with a dipole correction. Its k-mesh is 2×2 shifted for structures and 3×3 for energies, which are extrapolated from a Gaussian smearing of 0.2 eV. Each energy had a search for lower electronic states. rev-vdW-DF2's also tested for a magnet, and the other methods have spin only where it found one. Free molecules and solids were relaxed in rev-vdW-DF2 too, in cells and meshes of their own, and each method has one cutoff for them and the slab. Atoms count as bonded within 1.22 times the sum of their covalent radii plus 0.1 Å, and hollows of different stacking aren't told apart. Wavenumbers are with the slab held still, so by the reduced mass the stretch of a bond to one of its atoms is too low, by up to about half where that atom is much the lighter.", "search": "The learned potential PET-MAD relaxed 40 starts, which were made by docking it at random sites. It then tried 16 changes to the lowest. Another learned potential relaxed 48 more starts. DFT relaxed 6 of the proposed structures.", "known_errors": ["Against 9 binding energies of H, O and small molecules on Ru, Rh and Ir, derived from measurements, the mean absolute error was 0.33 eV (29% of the mean size) in rev-vdW-DF2, 0.49 (43%) in r²SCAN+rVV10, 0.33 (29%) in optB88-vdW and 0.29 (25%) in RPBE. In rev-vdW-DF2, all of them were too strong. RPBE's error is mostly that of NH₃ and two alkanes, which it binds too weakly or not at all. In rev-vdW-DF2, 7 differences between them of over 0.2 eV (0.61 on average) were 25% off, and 100% had the right sign. So rev-vdW-DF2 missed our pass mark (0.2 eV and 25%, with differences under 50% off and 85% right in sign). Trends between faces are barely tested. No measured case had a halogen, a precursor or a large ligand, or was on Mo or a compound.", "In all 26 whole reactions that were checked against tabulated enthalpies (of metal halides, carbonyls and RuO₄), all four methods put the way from the gaseous precursor to the film too far uphill, by a mean 1.6 to 1.9 eV a molecule (47% to 57% of the mean size). Their spread doesn't show this error, and how it's shared among the steps is unknown.", "A random 75 early fragments were searched again, about three times as hard and from another seed. In rev-vdW-DF2 that found a state over 0.1 eV lower (3% of a mean formation energy) in 6 of them, by at most 0.8 eV. The larger ones among them had had about 50 to 65 starts on PET-MAD, where later ones have 112."], "formation_energy_eV": {"reaction": "Ni(solid) + HCl(g) → NiCl* + 0.5 H2(g)", "rev-vdW-DF2": -0.48, "r²SCAN+rVV10": -0.39, "optB88-vdW": -0.59, "RPBE": -0.21, "range": "0.38 eV, 91% of their mean size (0.20 eV without RPBE)", "signs": "agree"}, "in_rev-vdW-DF2": {"bonded": "Ni to 2 Al and 2 Ni; Cl to 1 Al", "bonds_to_the_slab_Å": {"Ni1–Ni(s)": [2.33, 2.33], "Ni1–Al(s)": [2.41, 2.45], "Cl2–Al(s)": [2.4]}, "own_bonds_Å": {"Ni1–Cl2": 2.19}, "bader_charge_e": -1.09, "bader_charges_e": {"Ni1": -0.43, "Cl2": -0.66}, "work_function_eV": {"clean": 4.89, "with_it": 5.09}, "d_band_centre_of_the_bonded_atoms_when_clean_eV": -1.53, "largest_move_of_a_slab_atom_Å": 0.23, "poses_and_their_eV_above_it_on_the_structures_mesh": [["Ni to 2 Al and 2 Ni; Cl to 1 Al", 0.0], ["Ni to 2 Al and 2 Ni", 0.13], ["Ni to 2 Al and 2 Ni; Cl to 1 Al", 0.16], ["Ni to 2 Al and 2 Ni; Cl to 1 Ni", 0.21]], "structure_Å": "Ni1 0.00 0.00 1.46; Cl2 -1.54 1.09 2.57; Al(s) -1.70 1.20 0.17; Al(s) 1.61 -1.14 0.06; Ni(s) 0.92 1.40 -0.17; Ni(s) -1.01 -1.34 -0.17"}, "run_times": ["a search for a fragment's poses with the learned potential PET-MAD (66 atoms): 94 s on 16 vCPUs (AMD EPYC).", "relaxations with a learned potential, and not DFT (66 atoms): 5 s on one shared H100.", "rev-vdW-DF2 relaxation of a slab, 7 runs (64 to 66 atoms): 23 to 160 s each on 16 vCPUs (AMD EPYC, Intel Xeon).", "rev-vdW-DF2 single point on a slab, with a search for lower electronic states, 3 runs (64 to 66 atoms): 11 to 244 s each on 16 vCPUs (AMD EPYC).", "r²SCAN+rVV10 single point on a slab, with a search for lower electronic states, 2 runs (64 to 66 atoms): 71 to 127 s each on 16 vCPUs (AMD EPYC).", "optB88-vdW single point on a slab, with a search for lower electronic states, 2 runs (64 to 66 atoms): 18 to 37 s each on 16 vCPUs (AMD EPYC).", "RPBE single point on a slab, with a search for lower electronic states, 2 runs (64 to 66 atoms): 17 to 26 s each on 16 vCPUs (AMD EPYC).", "rev-vdW-DF2 force constants of an adsorbate by finite differences in the DFT code (66 atoms): 110 s on 16 vCPUs (AMD EPYC)."]}